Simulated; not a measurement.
{"formula": "AuCrSe2", "space_group": "R-3m", "property": "dielectric response", "method": {"name": "r²SCAN finite displacements for the vibrations and the Born charges, by forces and Berry phases, and PBEsol+U (U = 2.8 eV on Cr) perturbation theory for the electronic permittivity, at 0 K, in its magnetic order", "program": "dft", "known_error": "In our tests on magnetic insulators, nearly all with a U, PBEsol's electronic permittivity on its own structures was typically 17% above the measured one (17 crystals, whose mean errors ran from 5 to 40%), and in CrN, where it stood in as it does here, both permittivities were about 35% above those of one measured film."}, "notes": ["The indices and the reflectance, at normal incidence, hold well below the gap and above the vibrations, and the polarisability is by Clausius and Mossotti's relation. A single permittivity is a mean over directions, and the single index and the reflectance follow from the mean electronic permittivity. The principal indices are listed lowest first, and the birefringence is their spread.", "Tensors have x along a and y in the plane of a and b, and a Born tensor is that of the atom at its site's listed position, with a row for each direction of the field.", "The listed frequencies are harmonic, at Γ and transverse, with each degenerate set given once. Stability away from Γ wasn't calculated.", "The values leave out spin–orbit coupling.", "The remaining notes are on the crystal's structure and ground state.", "With spin–orbit coupling a gap in r²SCAN is usually too narrow, so it needn't be nearer the real one than the gap without.", "r²SCAN can choose the wrong magnetic order, or give one to a crystal that really has none."], "caution": "Some of these results are doubtful; see the notes after them.", "values": {"static_permittivity": 12.8, "electronic_permittivity": 11.8, "ionic_permittivity": 0.98, "refractive_index": 3.44, "principal_refractive_indices": [3.357, 3.357, 3.591], "birefringence": 0.235, "reflectance_below_the_gap": 0.302, "electronic_polarisability_Å3_per_formula_unit": 16.8, "static_permittivity_tensor": [[12.7, 0, 0], [0, 12.7, 0], [0, 0, 13.1]], "electronic_permittivity_tensor": [[11.3, 0, 0], [0, 11.3, 0], [0, 0, 12.9]], "born_charges_e": [{"site": "Au", "mean": 0.07, "tensor": [[-0.36, 0, 0], [0, -0.36, 0], [0, 0, 0.93]]}, {"site": "Cr", "mean": 1.83, "tensor": [[2.46, 0, 0], [0, 2.46, 0], [0, 0, 0.58]]}, {"site": "Se", "mean": -0.95, "tensor": [[-1.05, 0, 0], [0, -1.05, 0], [0, 0, -0.75]]}], "infrared_active_frequencies_cm-1": [66, 198, 279, 309], "permittivity_that_each_adds": [0.26, 0.01, 0.67, 0.04], "other_optical_frequencies_cm-1": [151, 255], "highest_polar_longitudinal_frequency_cm-1": 311}, "structure": {"cell": {"a": 3.727, "c": 22.434}, "sites": [["Au", "3a", 0, 0, 0], ["Cr", "3b", 0, 0, 0.5], ["Se", "6c", 0, 0, 0.1076]], "relaxed_in": "r²SCAN", "starting_structure": "a calculated one from the Alexandria database"}, "ground_state": {"method": "r²SCAN", "program": "dft", "energy_above_hull_meV_per_atom": 0, "magnetic_order": "antiferromagnetic"}, "notes_on_the_results": {"notes": ["Perturbation theory here doesn't take r²SCAN with spin, so the electronic permittivity is PBEsol+U's, on the same structure. HSE06 gave no electronic permittivity. The response to a field didn't converge with the k-points of our usual mesh, and no finer one was run. So PBEsol stood in for HSE06, with a U of 2.8 eV on Cr. In our tests PBEsol+U's value was 8 to 34% above HSE06's in seven magnets, and 81% in one with a narrow gap, so it doesn't compare well with another crystal's in HSE06.", "Of the 0.98 that the ions add to the mean permittivity, 0.67 comes from the vibration at 279 cm⁻¹ (kinetic energy 72% Cr and 28% Se) and 0.26 from that at 66 cm⁻¹ (51% Au, 33% Se and 15% Cr). The polar vibrations' mean frequency, weighted by what each adds and taken over inverse squares, is 120 cm⁻¹.", "The lowest optical vibration's kinetic energy is 51% Au, 33% Se and 15% Cr, and the highest one's 53% Cr and 43% Se.", "With so narrow a gap the electronic permittivity can be far off.", "The structure's symmetry forbids piezoelectricity.", "For comparison, the crystal was relaxed again and calculated wholly in PBEsol, with a U of 2.8 eV on Cr. Its volume there is 1.0% smaller. Its gap on the k-mesh is then 0.28 eV. That gives a mean electronic permittivity of 11.67 and a static one of 12.4, with the lowest vibration at 65 cm⁻¹. That relaxation, and any run in PBEsol with phonons or Berry phases, count in this record's times, but not in its values.", "A separate calculation in HSE06, on the structure that is given, and free to go on to a finer k-mesh, gave a mean electronic permittivity of 8.82.", "The remaining notes are on the crystal's structure and ground state.", "Without a U, the gap in r²SCAN of a compound with moments on an open d shell can be several times too narrow."]}, "run_times": {"this_property": ["r²SCAN finite-difference Γ-point phonons with their ground state (8 atoms, 169 k-points, spin-polarised): 2.2 min on 16 vCPUs (Intel Xeon).", "r²SCAN single point with Berry-phase polarisation, 5 runs (8 atoms, 10×10×10 k-mesh, spin-polarised): 29 s to 2.2 min each on 16 vCPUs (Intel Xeon), summing to 6.5 min.", "HSE06 single point (8 atoms, 49 k-points, spin-polarised): 46 s on 16 vCPUs (Intel Xeon).", "HSE06 DFPT permittivity and Born charges with their ground state (8 atoms, 49 k-points, spin-polarised): 18 min on 32 vCPUs (Intel Xeon).", "PBEsol+U single point, 20 runs (8 atoms, spin-polarised): from 5 s (25 k-points, light settings) to 16 s (64 k-points) on 4 vCPUs, summing to 3.2 min.", "PBEsol+U search for the lowest filling of the orbitals, 3 runs (8 atoms, 16 k-points, spin-polarised, light settings): 4 to 5 s each on 4 vCPUs, summing to 14 s.", "PBEsol+U single point with band energies, 6 runs (8 atoms, 200 k-points, spin-polarised): from 16 s (bands at 22 k-points) to 29 s (bands at 89 k-points) on 4 vCPUs, summing to 2.0 min.", "PBEsol+U DFPT permittivity and Born charges with their ground state (8 atoms, 169 k-points, further k-points of its own for the field's response, spin-polarised): 78 s on 16 vCPUs (Intel Xeon).", "PBEsol+U relaxation (8 atoms, 128 k-points, spin-polarised, 5 steps): 21 s on 4 vCPUs (AMD EPYC).", "PBEsol+U DFPT Γ-point phonons, permittivity and Born charges with their ground state (8 atoms, 169 k-points, further k-points of its own for the field's response, spin-polarised): 39 s on 16 vCPUs (AMD EPYC).", "Together these used 13 vCPU-hours."]}}